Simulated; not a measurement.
{"formula": "CaMoSbO6", "space_group": "C2/c", "property": "orbital make-up of the electronic states", "method": {"name": "r²SCAN+U (U = 2.7 eV on Mo), with Löwdin's projections of the states", "program": "our DFT code", "known_error": "In our tests on eleven compounds of Cr to Ni, VASP's U, which acts on other orbitals than our DFT code's, gave the d states 1 to 9 points more of the valence edge, in one made the lowest empty state another band's, and moved the d states' centre up by up to 0.4 eV and the anion's p down by up to 0.6 in the five where those were compared, while another choice of orbitals often changes a share by 10 to 60% of itself."}, "notes": ["Our DFT code projects the states on free atoms' orbitals, made orthogonal by Löwdin's method, and our own script averages over energy, so counts and shares are approximate.", "A shell's centre is the mean energy of the middle 80% of its filled states, over all its element's atoms, and its marks are the means around their 10% and 90% points. Its count includes its share of the bonds, so a formally empty shell has one too.", "What a shell has below the lowest energy that is counted, as in the 2s bands of N, O and F, is left out, so its count can be short.", "Energies are from the valence-band top, and states are counted down to −12 eV, or −17 for Sb 5s. A shell may have gaps between its marks, so its centre is a mean and needn't be a level. Weight in a distant band can pull a mark far out, and the centre too.", "The U lowers the filled states of the shell that it acts on and raises the empty ones, so these figures depend on its size.", "The shares of the highest filled and the lowest empty state are means over any states that are degenerate with them. Those within 0.3 eV can differ, since a flatter band nearby can outweigh that state.", "The rest of the states lies in shells that aren't named, such as most elements' outer s, or in no orbital, as between the atoms. Most metals' empty p shells aren't projected on, so their neighbours' counts and shares take in part of that weight.", "The empty d shell of Ca is projected on for the shares, and not for the counts.", "The d shell of Ca is wide enough to take in part of the neighbours' states, so its weight in the filled states can be too high.", "These states are calculated without spin–orbit coupling, which would split Sb 5p.", "The remaining notes are on the crystal's structure and ground state.", "The gap in r²SCAN+U may be too narrow, but a U on Mo or W can also open a gap in a crystal that is really a metal.", "r²SCAN+U can choose the wrong magnetic order, or give one to a crystal that really has none.", "A U can give moments to a compound with one d electron that really has none, as it does the metal SrVO₃, and VO₂, whose ions really pair.", "With a U, an order of the d orbitals can distort a crystal far more than it really does."], "caution": "The crystal's structure or ground state is in some doubt; see the notes after the results.", "structure": {"cell": {"a": 5.164, "b": 9.353, "c": 9.93, "beta": 91.25}, "sites": [["Ca", "4a", 0, 0, 0], ["Mo", "4e", 0, 0.3372, 0.25], ["Sb", "4e", 0, 0.6599, 0.25], ["O", "8f", 0.1274, 0.4955, 0.1408], ["O", "8f", 0.1843, 0.1799, 0.141], ["O", "8f", 0.1903, 0.1902, 0.6434]], "relaxed_in": "r²SCAN+U (U = 2.7 eV on Mo)", "starting_structure": "a calculated one from the Alexandria database"}, "values": {"filled_shells": {"Mo 4d": {"electrons_per_atom": 3.4, "centre_eV": -4.56, "lower_mark_eV": -6.5, "upper_mark_eV": -0.8}, "Sb 5s": {"electrons_per_atom": 0.7, "centre_eV": -8.59, "lower_mark_eV": -8.9, "upper_mark_eV": -5.1}, "Sb 5p": {"electrons_per_atom": 1.0, "centre_eV": -5.64, "lower_mark_eV": -6.5, "upper_mark_eV": -3.3}, "O 2p": {"electrons_per_atom": 5.0, "centre_eV": -3.45, "lower_mark_eV": -6.2, "upper_mark_eV": -1.8}}, "shares_within_0.3_eV_of_the_valence_band_top_percent": {"O 2p": 48, "Mo 4d": 44, "Sb 5s": 2, "Sb 5p": 1, "Ca 3d": 1, "the rest": 3}, "shares_within_0.3_eV_of_the_conduction_band_bottom_percent": {"Mo 4d": 62, "O 2p": 26, "Sb 5s": 6, "Sb 5p": 1, "Ca 3d": 1, "the rest": 4}, "shares_of_the_highest_filled_state_percent": {"O 2p": 51, "Mo 4d": 43, "Sb 5p": 2, "Sb 5s": 1, "the rest": 3}, "shares_of_the_lowest_empty_state_percent": {"Mo 4d": 63, "O 2p": 21, "Sb 5s": 8, "Ca 3d": 2, "Sb 5p": 2, "the rest": 5}}, "ground_state": {"method": "r²SCAN+U", "program": "our DFT code", "energy_above_hull_meV_per_atom": 101, "magnetic_order": "antiferromagnetic"}, "notes_on_the_results": {"notes": ["The remaining notes are on the crystal's structure and ground state.", "The crystal's relaxation began in space group P-31c with 18 atoms in the primitive cell, and didn't keep that symmetry.", "The electrons with a U may settle in several states, and this is the lowest that a search found in this cell."]}, "run_times": {"this_property": ["Our DFT code, r²SCAN+U single point with density of states, 2 runs (36 atoms, 45 k-points, 396-point k-mesh for the density of states, spin-polarised): 5.0 to 8.5 min each on 16 vCPUs (AMD EPYC).", "Of these, the runs added for the analysis of the shells (methods run: r²SCAN+U) used 80 vCPU-minutes.", "Of these, the runs added for the analysis of the band edges (methods run: r²SCAN+U) used 2.3 vCPU-hours.", "A calculation may also rest on runs that weren't added for it."]}}